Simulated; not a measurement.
{"formula": "Gd4MgRh", "space_group": "F-43m", "property": "orbital make-up of the electronic states", "method": {"name": "r²SCAN, with Löwdin's projections of the states", "program": "our DFT code", "known_error": "In our tests on 61 crystals, our DFT code and VASP agreed within 0.05 eV on a centre and 1 point on a share nine times in ten, but another choice of orbitals often changes a share by 10 to 60% of itself, and typically moves a centre by 0.1 eV, or by 0.3 for an early metal's d and 0.7 for a metal's p."}, "notes": ["Our DFT code projects the states on free atoms' orbitals, made orthogonal by Löwdin's method, and our own script averages over energy, so counts and shares are approximate.", "A shell's centre is the mean energy of the middle 80% of its filled states, over all its element's atoms, and its marks are the means around their 10% and 90% points. Its count includes its share of the bonds, so a formally empty shell has one too.", "r²SCAN puts Gd's filled 4f states about 3 eV too high, and its empty ones too low.", "Energies are from the Fermi level, and states are counted down to −12 eV, or −17 for Gd 5d. A shell may have gaps between its marks, so its centre is a mean and needn't be a level. Weight in a distant band can pull a mark far out, and the centre too.", "Densities of states are of both spins, and are converged to about 5%, except beside narrow peaks and in dips. Those at the Fermi level are averaged over about 0.1 eV, so beside a steep edge they take in its tail.", "The rest of the states lies in shells that aren't named, such as most elements' outer s, or in no orbital, as between the atoms. Most metals' empty p shells aren't projected on, so their neighbours' counts and shares take in part of that weight.", "The d shell of Gd is wide enough to take in part of the neighbours' states, so its weight in the filled states and at the Fermi level can be too high.", "These states are calculated without spin–orbit coupling, which would split Gd 4f.", "The remaining notes are on the crystal's structure and ground state.", "r²SCAN can choose the wrong magnetic order in a metal."], "caution": "The crystal's structure or ground state is in some doubt; see the notes after the results.", "values": {"filled_shells": {"Gd 5d": {"electrons_per_atom": 2.2, "centre_eV": -1.43, "lower_mark_eV": -3.1, "upper_mark_eV": -0.2}, "Gd 4f": {"electrons_per_atom": 7.0, "centre_eV": -5.45, "lower_mark_eV": -5.7, "upper_mark_eV": -5.2}, "Rh 4d": {"electrons_per_atom": 8.4, "centre_eV": -2.66, "lower_mark_eV": -3.2, "upper_mark_eV": -1.8}}, "states_at_the_fermi_level_per_eV_per_atom": 0.65, "mean_states_per_eV_per_atom_in_ranges_from_the_fermi_level": {"−1.5 to 0 eV": 0.8, "−0.3 to 0 eV": 0.87, "0 to 0.3 eV": 0.74, "0 to 1.5 eV": 1.44}, "shares_at_the_fermi_level_percent": {"Gd 5d": 75, "Rh 4d": 4, "Gd 4f": 2, "the rest": 19}, "states_at_the_fermi_level_per_eV_per_atom_of_its_element": {"Gd 5d": 0.72, "Gd 4f": 0.022, "Rh 4d": 0.15}}, "structure": {"cell": {"a": 13.855}, "sites": [["Gd", "16e", 0.0959, 0.0959, 0.0959], ["Gd", "24f", 0.3133, 0, 0], ["Gd", "24g", 0.5621, 0.25, 0.25], ["Mg", "16e", 0.329, 0.329, 0.329], ["Rh", "16e", 0.8914, 0.8914, 0.8914]], "relaxed_in": "r²SCAN", "starting_structure": "a calculated one from the Materials Project"}, "ground_state": {"method": "r²SCAN", "program": "our DFT code", "energy_above_hull_meV_per_atom": 0, "magnetic_order": "ferrimagnetic", "kind_of_order_is_decided_in_this_method": false}, "notes_on_the_results": {"notes": ["Within 1.5 eV of the Fermi level the density of states, per eV and atom and averaged over about 0.1 eV, is highest (7.04) at the upper end of that range. Within 1.5 eV of the Fermi level it is lowest (0.56) at the lower end of that range.", "The remaining notes are on the crystal's structure and ground state.", "The magnetic order is undecided, since the lowest states are too close to rank with confidence.", "In its magnetic order, a distortion strains the crystal by up to 0.4% and shifts atoms by up to 0.05 Å, which is averaged out in the structure that is given."]}, "run_times": {"this_property": ["Our DFT code, r²SCAN single point with density of states (24 atoms, 5×5×5 k-mesh, 9×9×9 k-mesh for the density of states, spin-polarised): 16 min on 16 vCPUs (AMD EPYC)."]}}